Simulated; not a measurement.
{"formula": "RhSbAs", "space_group": "P2_1/c", "property": "point defect", "of": {"defect": "Sb vacancy"}, "method": {"name": "r²SCAN supercell at one k-point, searched from several starting structures in PBEsol, corrected for its size, and set against HSE06's band edges", "program": "VASP 6.6.1, with our DFT code for the band edges and the permittivity, and pydefect 0.10.1 for the correction"}, "notes": ["Charges from +3 to −3 were calculated, in a supercell of 72 atoms whose images lie 11.7 Å apart. There, at one mean-value k-point, away from Γ, VASP relaxed 24 defect structures with PBEsol, and then, with r²SCAN, the best at each charge that the defect held. A relaxation stops, often at its first step in the second functional, once it is predicted to gain under 4 meV more in the first or 8 meV in the second, and that gain is counted. One that runs out of steps may have up to 50 meV left. The size correction (after Kumagai and Oba) uses a static permittivity of 29 to 31 by axis, from our DFT code's perturbation theory with r²SCAN. That functional gives this crystal a direct gap of only 0.50 eV, so the permittivity is a rough one, from a coarse k-mesh that avoids the points of high symmetry."], "caution": "Some of these results are doubtful; see the notes after them.", "values": {"host_band_gap_eV": 0.59, "stable_charges": null, "transition_levels": [{"charges": "0/-1", "above_valence_band_eV": 0.42, "below_conduction_band_eV": 0.17}], "formation_energy_with_fermi_level_at_valence_band_top_eV": {"0": 2.77, "-1": 3.19, "-3": 4.5}, "formation_energy_with_fermi_level_in_mid_gap_eV": 2.77, "growth_for_these_energies": {"favours_the_defect": "most", "chemical_potentials_from_elements_at_0_K_eV": {"Sb": -0.59}, "in_equilibrium_with": ["solid RhAs₂ from the Materials Project", "solid Rh₂As from the Materials Project"]}, "opposite_growth": {"chemical_potentials_from_elements_at_0_K_eV": {"Sb": -0.16}, "in_equilibrium_with": ["solid RhAs₃ from the Materials Project", "solid RhSb₃ from the Materials Project"], "adds_to_formation_energy_eV": 0.43}, "unpaired_electrons": {"0": 1, "-1": null}, "capture_of_a_carrier": {"charge_before": -1, "captures": "hole", "zero_phonon_line_eV": 0.42, "relaxation_energy_eV": 0.02, "mean_phonon_energy_meV": null, "huang_rhys_factor": null, "classical_barrier_to_nonradiative_capture_eV": null, "emission_peak_if_radiative_eV": 0.41, "emission_width_at_300_K_eV": 0.07}}, "structure": {"cell": {"a": 6.384, "b": 6.352, "c": 6.433, "beta": 114.83}, "sites": [["Rh", "4e", 0.2152, 0.008, 0.2062], ["Sb", "4e", 0.3445, 0.6285, 0.134], ["As", "4e", 0.1524, 0.1368, 0.8252]], "relaxed_in": "r²SCAN", "starting_structure": "a calculated one from the Materials Project"}, "ground_state": {"method": "r²SCAN", "program": "our DFT code", "energy_above_hull_meV_per_atom": 0, "magnetic_order": "none"}, "notes_on_the_results": {"notes": ["Aligned by the mean electrostatic potential, HSE06's valence-band top lies 0.17 eV below r²SCAN's, and its conduction-band bottom level with r²SCAN's, whose gap is 0.42 eV with the supercell's settings. These values leave out spin–orbit coupling, which narrows the ground state's gap by 0.03 eV. Unless it is said below, a deep level stays put while those edges move, so its depth changes by that edge's shift.", "At a charge of 0, with one unpaired electron and 44% of the atoms' spin on two Rh, its 3 nearest Rh (at first 2.66 Å away) move about 0.1 Å outwards, and its nearest As (at first 2.67 Å away) moves about 0.2 Å outwards. At a charge of −1, with two unpaired electrons and 36% of the atoms' spin on two Rh, its 3 nearest Rh (at first 2.66 Å away) move about 0.1 Å outwards, and its nearest As (at first 2.67 Å away) moves about 0.25 Å inwards.", "At a charge of −1 the defect can capture a hole from the valence-band top, which frees 0.42 eV. The atoms then move, by 4.0 amu^½ Å in mass-weighted distance, and give 0.02 eV to phonons, so the emission peaks at 0.41 eV. They relax too little within the cell for the phonons' energy to be told from noise, but by a classical estimate the band is 0.07 eV wide at half its height at 300 K. The two states' parabolas cross 2.7 eV up, which is the classical barrier to capture without light. Any error in HSE06's gap passes into these energies. With so little relaxation the barrier can't be told from noise either. In our tests in GaN, this method's emission peaks were 0.15 to 0.9 eV too low.", "The spin isn't settled, since with no unpaired electrons the charge of −1 lies only about 0.03 eV higher than with two.", "These further numbers aren't settled. States at a charge of +1 and −2 aren't counted, since a carrier is too loosely held for this method to be trusted on its energy. If they are counted, then by r²SCAN's own states, at +1, 0, −1, −2 and −3, (+1/0) lies 0.07 eV above the valence-band top, and (−1/−2) lies 0.00 eV below the conduction-band bottom. A carrier in a wide orbital is counted from its band edge there, and moves with it from r²SCAN to HSE06. The energy of so spread an electron depends on the cell. At its one k-point, the perfect crystal's lowest empty level lies 0.20 eV above the conduction-band bottom. The energy of so spread a hole depends on the cell. At its one k-point, the perfect crystal's highest filled level lies 0.14 eV below the valence-band top.", "A separate search, for the crystal's doping limits, found this defect lower, with a formation energy at the valence-band top of 2.39 eV at a charge of +1. So which charges are stable isn't settled, nor is any level or energy that this undercuts.", "These numbers aren't settled, and are only for information. The charges that came out stable are 0 and −1.", "At a charge of −3, where it isn't stable, the last carriers may be the band's own, which only so small a cell holds near the defect. Each charge's spin was chosen at a k-point that splits degenerate levels, and in PBEsol unless another came close there, so a higher one may be the true one.", "The remaining notes are on the crystal's structure and ground state.", "In r²SCAN, a gap as narrow as this crystal's is often half the real one, or less."], "on_the_method": {"known_error": "This sort of defect wasn't checked systematically, but donors' levels deeper than 0.1 eV were 0.4 eV from measured ones on average, and anion vacancies' 0.6 eV; formation energies were 0.5 eV off for Schottky and Frenkel pairs, nearly all in halides, and a like calculation of neutral oxygen vacancies was 0.8 eV off."}}, "run_times": {"this_property": ["Our DFT code, r²SCAN single point (12 atoms, 40 k-points): 6 s on 4 vCPUs (AMD EPYC 9R45).", "Our DFT code, HSE06 single point with band energies (12 atoms, 72 k-points, bands at 8 k-points): 3.7 min on 16 vCPUs (AMD EPYC).", "Our DFT code, r²SCAN single point with band energies (12 atoms, 90 k-points, bands at 4 k-points): 15 s on 4 vCPUs (AMD EPYC).", "Our DFT code, r²SCAN DFPT permittivity and Born charges with their ground state (12 atoms, 36 k-points): 2.7 min on 16 vCPUs (AMD EPYC).", "Our DFT code, r²SCAN DFPT Γ-point phonons with their ground state (12 atoms, 36 k-points): 12 min on 16 vCPUs (AMD EPYC).", "pydefect, finite-size charge corrections, 28 runs: 2 to 3 s each on 4 vCPUs, summing to 63 s.", "Its runs, timed or not, include those on the perfect crystal, and any on an element, but not those behind its hull of competing phases."]}}